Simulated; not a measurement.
{"formula": "CuZn2InSe4", "space_group": "I-42m", "property": "Seebeck coefficient against doping and temperature", "of": {"carriers": "electrons"}, "method": {"name": "Boltzmann equation at a constant relaxation time, on HSE06's bands with spin–orbit coupling, as our own script fitted them to its levels and r²SCAN's", "program": "The DFT code and BoltzTraP2 26.3.1", "known_error": "In our tests on 16 doped crystals with gaps under 1 eV in r²SCAN, it missed 66 measured coefficients by 20 μV/K in the median, and nine in ten by under 70."}, "notes": ["BoltzTraP2 interpolated the bands from 124 k-points that symmetry leaves distinct, and misses further points near the edges by about 1 meV.", "Each mass is that of one parabolic band with as many electrons and the same conductivity or Seebeck coefficient.", "The values without an axis are for grains of all orientations side by side.", "While one sign of carrier conducts, the coefficient depends on how the relaxation time changes with energy, and not on its length. The second set of values has scattering in proportion to the density of states, which in doped crystals missed measurements by more, nearly always falling short, and sometimes had the wrong sign.", "The highest power factor is sought among the dopings of 10¹⁷ to 10²¹ per cm³ that give the coefficient the carriers' own sign, and leave the Fermi level within 0.5 eV of the gap.", "Doping only moves the Fermi level in the static crystal's bands, which is crude at 10²¹ per cm³. Phonon drag and polarons are left out, and whether the crystal can be so doped or so heated isn't calculated.", "The remaining notes are on the crystal's structure and ground state.", "r²SCAN puts Cu's and Ag's filled d levels too high, so such a compound's gap is typically 0.6 to 1.1 eV too narrow, and can close."], "caution": "Some of these results are doubtful; see the notes after them.", "values": {"net_doping_per_cm3": [1e+18, 1e+19, 1e+20, 1e+21], "seebeck_coefficient_microvolt_per_K": {"300 K": [-226, -78, -22, null], "600 K": [-316, -140, -43, null], "900 K": [-372, -188, -65, null]}, "seebeck_coefficient_with_scattering_by_density_of_states_microvolt_per_K": {"300 K": [-175, -44, -3, null], "600 K": [-258, -90, -7, null], "900 K": [-310, -128, -14, null]}, "seebeck_coefficient_by_axis_microvolt_per_K": {"a": {"300 K": [-226, -78, -22, null], "600 K": [-316, -140, -44, null], "900 K": [-372, -188, -65, null]}, "c": {"300 K": [-225, -78, -21, null], "600 K": [-315, -140, -43, null], "900 K": [-372, -187, -64, null]}}, "conductivity_over_relaxation_time_1e18_per_ohm_m_s": {"300 K": [0.22, 2.0, 13, null], "600 K": [0.2, 1.9, 13, null], "900 K": [0.19, 1.8, 12, null]}, "conductivity_over_relaxation_time_by_axis_1e18_per_ohm_m_s": {"a": {"300 K": [0.23, 2.0, 14, null], "600 K": [0.21, 1.9, 13, null], "900 K": [0.19, 1.8, 13, null]}, "c": {"300 K": [0.21, 1.9, 12, null], "600 K": [0.19, 1.8, 12, null], "900 K": [0.17, 1.6, 12, null]}}, "undoped_seebeck_coefficient_microvolt_per_K": {"900 K": -539}, "undoped_seebeck_coefficient_with_scattering_by_density_of_states_microvolt_per_K": {"900 K": -760}, "undoped_seebeck_coefficient_by_axis_microvolt_per_K": {"a": {"900 K": -538}, "c": {"900 K": -541}}, "undoped_conductivity_over_relaxation_time_1e18_per_ohm_m_s": {"900 K": 0.001}, "undoped_conductivity_over_relaxation_time_by_axis_1e18_per_ohm_m_s": {"a": {"900 K": 0.0011}, "c": {"900 K": 0.00096}}, "undoped_carriers_of_each_sign_per_cm3": {"900 K": 4700000000000000.0}, "fermi_level_above_the_conduction_band_bottom_eV": {"300 K": [0.01, 0.13, 0.48, null], "600 K": [-0.05, 0.11, 0.47, null], "900 K": [-0.14, 0.07, 0.46, null]}, "conductivity_mass_in_electron_masses": {"300 K": [0.13, 0.14, 0.22, null], "600 K": [0.14, 0.15, 0.22, null], "900 K": [0.15, 0.16, 0.23, null]}, "seebeck_mass_in_electron_masses": {"300 K": [0.12, 0.13, 0.15, null], "600 K": [0.12, 0.13, 0.16, null], "900 K": [0.13, 0.13, 0.16, null]}, "highest_power_factor_over_relaxation_time_1e10_W_per_m_K2_s": {"300 K": 1.4, "600 K": 3.7, "900 K": 6.6}, "doping_at_that_power_factor_per_cm3": {"300 K": 3e+18, "600 K": 1e+19, "900 K": 2e+19}, "seebeck_coefficient_at_that_power_factor_microvolt_per_K": {"300 K": -137, "600 K": -135, "900 K": -136}, "gap_of_these_bands_eV": 1.37}, "structure": {"cell": {"a": 5.735, "c": 11.497}, "sites": [["Cu", "2a", 0, 0, 0], ["Zn", "4d", 0, 0.5, 0.25], ["In", "2b", 0, 0, 0.5], ["Se", "8i", 0.2356, 0.2356, 0.1284]], "relaxed_in": "r²SCAN", "starting_structure": "a calculated one from the Materials Project"}, "ground_state": {"method": "r²SCAN", "program": "dft", "energy_above_hull_meV_per_atom": 5, "magnetic_order": "none"}, "notes_on_the_results": {"notes": ["The bands are r²SCAN's, corrected by a fit to HSE06's own levels at 39 k-points. Near the edges the fit misses a point that is left out of it by about 6 meV, on average.", "The bands have a gap of 1.37 eV, against a gap of 0.65 eV in r²SCAN with spin–orbit coupling.", "Within 0.3 eV of their bottom, the conduction bands have minima at Γ (one valley). Near the valence band's top the fit misses one of HSE06's own levels by 26 meV.", "The undoped values hang on the gap, and the coefficient above all on the assumption that electrons and holes have the same relaxation time. At 900 K they hold only for a perfect crystal, since a real one's defects can outnumber so few carriers. At 300 and 600 K the gap is too wide for the sums to give them.", "A null Seebeck coefficient at one doping is where the Fermi level would lie over 0.5 eV beyond the gap, which wasn't calculated."]}, "run_times": {"this_property": ["r²SCAN+SOC single point with band energies, 4 runs (8 atoms, 5×5×5 k-mesh): from 15 s (bands at 16 k-points) to 47 s (bands at 75 k-points) on 16 vCPUs (AMD EPYC), summing to 1.8 min.", "r²SCAN+SOC single point with band energies (8 atoms, 5×5×5 k-mesh, bands at 5 k-points): 20 s on 4 vCPUs (Intel Xeon 6975P-C).", "Gaussian-process model of a hybrid's correction to the bands, 3 runs: 1 s each on 4 vCPUs (Intel Xeon), summing to 3 s.", "HSE06+SOC single point with band energies, 2 runs (8 atoms, 16 k-points, light settings): 2.6 min (bands at 15 k-points) and 2.6 min (bands at 19 k-points) on 16 vCPUs (AMD EPYC).", "BoltzTraP2, band interpolation and Boltzmann transport (8 atoms, 8 bands, 124 irreducible k-points): 7 s on 4 vCPUs (Intel Xeon).", "BoltzTraP2, band interpolation and search for valleys (8 atoms, 8 bands, 124 irreducible k-points): 8 s on 4 vCPUs (Intel Xeon).", "Together these used 1.9 vCPU-hours."]}}